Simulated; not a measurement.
{"formula": "C14H15Cl2N3Zn", "space_group": "P-1", "property": "spin–orbit splittings at the band edges", "method": {"name": "r²SCAN with spin–orbit coupling", "program": "dft", "known_error": "In our tests on 11 semiconductors with no atom heavier than tellurium, r²SCAN's split-off energies were typically 5% under the measured ones (in Carrier and Wei, arXiv:cond-mat/0403409), while its gaps are usually too narrow, and its spin splittings have had only one test against measurement (Sakano et al., arXiv:1205.3005)."}, "notes": ["The bands, and so the gap, were made self-consistent with spin–orbit coupling, with no atom moved.", "The crystal has an inversion, which with time reversal keeps every level twofold, so no band's spins are split.", "Coordinates of k are in the reciprocal axes of the conventional cell."], "caution": "The crystal's structure or ground state is in some doubt; see the notes after the results.", "values": {"r²SCAN_gap_without_the_coupling_eV": 1.44, "r²SCAN_gap_with_the_coupling_eV": 1.44, "valence_top_at": "zone-boundary point k = (0.5, 0, −0.5)", "conduction_bottom_at": "zone-boundary point k = (0.5, 0, −0.5)", "valence_spin_splitting_meV": 0, "valence_spin_splitting_coefficient_α_eV_Å": 0, "conduction_spin_splitting_meV": 0, "conduction_spin_splitting_coefficient_α_eV_Å": 0}, "structure": {"cell": {"a": 6.877, "b": 7.239, "c": 15.157, "alpha": 93.06, "beta": 95.06, "gamma": 95.75}, "sites": [["N", "2i", 0.0067, 0.2324, 0.284], ["N", "2i", 0.1469, 0.2149, 0.4545], ["N", "2i", 0.1907, 0.7317, 0.0791], ["H", "2i", 0.0399, 0.1487, 0.8648], ["H", "2i", 0.0652, 0.3967, 0.8721], ["H", "2i", 0.1107, 0.7309, 0.2074], ["H", "2i", 0.1689, 0.2441, 0.0011], ["H", "2i", 0.1726, 0.6939, 0.3549], ["H", "2i", 0.1759, 0.2245, 0.6761], ["H", "2i", 0.2474, 0.2282, 0.1609], ["H", "2i", 0.2597, 0.7049, 0.6705], ["H", "2i", 0.3057, 0.6742, 0.5111], ["H", "2i", 0.3628, 0.7705, 0.7984], ["H", "2i", 0.3697, 0.1719, 0.5494], ["H", "2i", 0.3887, 0.6584, 0.1799], ["H", "2i", 0.4438, 0.7564, 0.9563], ["H", "2i", 0.4317, 0.5754, 0.0721], ["H", "2i", 0.495, 0.8141, 0.1076], ["Zn", "2i", 0.2837, 0.2124, 0.3412], ["C", "2i", 0.0404, 0.7451, 0.563], ["C", "2i", 0.0398, 0.7284, 0.1403], ["C", "2i", 0.0497, 0.7654, 0.8063], ["C", "2i", 0.052, 0.2427, 0.0445], ["C", "2i", 0.0816, 0.721, 0.4078], ["C", "2i", 0.0962, 0.2336, 0.1345], ["C", "2i", 0.1105, 0.7385, 0.6554], ["C", "2i", 0.1092, 0.2345, 0.6093], ["C", "2i", 0.1439, 0.7474, 0.9913], ["C", "2i", 0.1581, 0.7107, 0.4951], ["C", "2i", 0.2195, 0.2048, 0.5382], ["C", "2i", 0.2453, 0.7628, 0.8415], ["C", "2i", 0.2913, 0.7547, 0.9313], ["C", "2i", 0.3871, 0.6932, 0.111], ["Cl", "2i", 0.4448, 0.9767, 0.3065], ["Cl", "2i", 0.4591, 0.4853, 0.3327]], "relaxed_in": "r²SCAN+rVV10", "starting_structure": "a measured one from the Crystallography Open Database"}, "ground_state": {"method": "r²SCAN+rVV10", "program": "dft", "energy_above_hull_meV_per_atom": 188, "magnetic_order": "none"}, "notes_on_the_results": {"notes": ["Without the coupling, neither edge is a threefold level that lies clear of the other bands, so no split-off energy is given.", "The remaining notes are on the crystal's structure and ground state.", "In our tests on crystals of molecules, so narrow a gap in r²SCAN+rVV10 was typically 25 to 40% narrower than HSE06's, which may itself be too narrow."]}, "run_times": {"this_property": ["r²SCAN single point, 2 runs (70 atoms): 21 s (16 k-points) and 37 s (60 k-points) on 16 vCPUs (Intel Xeon).", "r²SCAN single point with band energies, 2 runs (70 atoms, 16 k-points): 17 s (bands at 7 k-points) and 41 s (bands at 60 k-points) on 16 vCPUs (Intel Xeon).", "r²SCAN+SOC single point with band energies (70 atoms, 16 k-points, with a search for the band edges over many further k-points): 39 s on 16 vCPUs (Intel Xeon).", "Together these used 41 vCPU-minutes."]}}